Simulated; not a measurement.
{"formula": "Cs4Re6Se13", "space_group": "C2/c", "property": "effective masses", "method": {"name": "r²SCAN+rVV10 without spin–orbit coupling or phonons, as the bare bands' conductivity masses, averaged over each edge's carriers at 300 K", "program": "The DFT code and BoltzTraP2 26.3.1", "known_error": "In our tests against HSE06 with spin–orbit coupling, r²SCAN's mean masses were 8% off for the electrons of 12 semiconductors and 13% off for the holes of nine, which were mostly too light."}, "notes": ["A carrier's mass is the harmonic mean over directions.", "The distance to the next band is the least at one k-point, among the states within 0.1 eV of the edge.", "Spin–orbit coupling on its heavy atoms can change the masses markedly.", "Coordinates of k are in the reciprocal axes of the conventional cell.", "The remaining notes are on the crystal's structure and ground state.", "The gap in r²SCAN+rVV10 is typically 20 to 30% too narrow, by our tests."], "structure": {"cell": {"a": 10.295, "b": 17.848, "c": 14.195, "beta": 100.88}, "sites": [["Cs", "8f", 0.2003, 0.0185, 0.272], ["Cs", "8f", 0.2194, 0.3814, 0.4208], ["Re", "8f", 0.1341, 0.2163, 0.0751], ["Re", "8f", 0.1451, 0.2061, 0.8929], ["Re", "8f", 0.1532, 0.3389, 0.9772], ["Se", "4e", 0, 0.8617, 0.25], ["Se", "8f", 0.0079, 0.4607, 0.9308], ["Se", "8f", 0.0486, 0.1802, 0.3337], ["Se", "8f", 0.0544, 0.2612, 0.5549], ["Se", "8f", 0.13, 0.0886, 0.9931], ["Se", "8f", 0.144, 0.3436, 0.1539], ["Se", "8f", 0.1665, 0.3237, 0.8019]], "relaxed_in": "r²SCAN+rVV10", "starting_structure": "a calculated one from the Materials Project"}, "values": {"electron_mass_mₑ": 2.1, "electron_masses_by_direction_mₑ": {"at 2° from the normal to the ab plane": 1.3, "along b": 1.9, "at 2° from a": 6.8}, "electron_density_of_states_mass_mₑ": 2.1, "effective_density_of_conduction_states_at_300_K_per_cm3": 7.6e+19, "conduction_bottom_at": "zone-boundary point k = (0, 1, 0)", "distance_to_the_next_conduction_band_eV": 0.09, "hole_mass_mₑ": 1.9, "hole_masses_by_direction_mₑ": {"at 6° from [101]": 1.0, "at 23° from a": 2.3, "along b": 6.4}, "hole_density_of_states_mass_mₑ": 2.1, "effective_density_of_valence_states_at_300_K_per_cm3": 7.6e+19, "valence_top_at": "zone-boundary point k = (0, 1, 0)", "distance_to_the_next_valence_band_eV": 0.13}, "ground_state": {"method": "r²SCAN+rVV10", "program": "dft", "energy_above_hull_meV_per_atom": 0, "magnetic_order": "none"}, "run_times": {"this_property": ["r²SCAN+rVV10 single point with band energies, 6 runs (46 atoms, 12 k-points): from 51 s (bands at 16 k-points) to 9.8 min (bands at 320 k-points) on 16 vCPUs (Intel Xeon), summing to 27 min.", "BoltzTraP2, band interpolation and Boltzmann transport (46 atoms, 10 bands, 419 irreducible k-points): 7 s on 4 vCPUs (AMD EPYC).", "Together these used 7.2 vCPU-hours."]}}